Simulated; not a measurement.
{"material": "amorphous Si₇₉B₂₁ oxynitride with 51% N", "family": "silicate glasses and oxynitrides", "design": {"base": "Si", "second": "B", "second_percent": 21, "third": null, "third_percent": 0, "fourth": null, "fourth_percent": 0, "nitrogen": 51}, "nominal_atomic_percent": {"B": 8.37, "N": 30.68, "O": 29.48, "Si": 31.47}, "method": "One cell of this glass, which learned potentials quenched from the melt and DFT then relaxed. One cell's values scatter about the glass's. Springs kept the hot anions from pairing. So fast a quench leaves more disorder than a real glass has, and the composition may really crystallise or unmix. VASP then calculated the cells in r²SCAN+rVV10 at one k-point, without spin. A cell counts as relaxed if no force is over 0.15 eV/Å. A learned potential proposes how the ions follow a strain or a field, and directions in which it slides are pinned. That can leave one cell's modulus a fifth too high. The moduli are Voigt's averages, an upper bound. Neighbours are counted within 1.32 times the cation's usual distance to its three nearest anions, and their means are over the cations. The mean bond length averages each kind of bond's median. The formation energy is from the elements' crystals and molecules, whose runs had their own cutoff and k-meshes, with no correction. The electrons' responses are plain r²SCAN's. The spectrum is of independent electrons on a finer mesh, with the empty bands raised by HSE06's shift. Tauc's line is fitted where α is 30,000 to 200,000 per cm, and no gap is given where it ends well below the cells' lowest transitions. The index is at 633 nm, from ε∞ in a finite field, with that spectrum's dispersion.", "check_against_measurements": {"summary": "Against measurements on dense films and bulk glasses of oxides and oxynitrides, this method's mean error, and its root-mean-square error in a change, were: density 1% low and 5% (45 cases); Young's modulus 18% low and 21% (29 cases); index 1% high and 3% (34 cases); dielectric constant κ 3% low and 37% (76 cases); Tauc gap 13% low and 23% (31 cases, and 1 with no value). Over amorphous materials of all sorts, they were 1% high and 2% for 50 bond lengths, and 1% high and 13% for 53 coordination numbers. No formation energy or thermal conductivity was compared.", "properties": {"density": {"bar": "met", "least_change_taken_as_resolved": "12%"}, "Young's modulus": {"bar": "missed, with an error in a change of 21% (23% among films), against a bar of 11% and 64% for predicting no change", "least_change_taken_as_resolved": "26%"}, "refractive index": {"bar": "missed, with an error in a change of 4.1% among films, against a bar of 3.5% and 19% for predicting no change", "least_change_taken_as_resolved": "7%"}, "dielectric constant κ": {"bar": "missed, with an error in a change of 37% (45% among films), against a bar of 15% and 90% for predicting no change", "least_change_taken_as_resolved": "57%"}, "Tauc gap": {"bar": "missed, with an error in a change of 23%, against a bar of 9% and 39% for predicting no change", "least_change_taken_as_resolved": "26%"}, "mean bond length": {"bar": "missed, with an error in a change of 2.7% among films, against a bar of 2% and 22% for predicting no change", "least_change_taken_as_resolved": "4%"}, "mean coordination number": {"bar": "missed, with an error in a change of 13% (15% among films), against a bar of 10% and 69% for predicting no change", "least_change_taken_as_resolved": "17%"}}}, "caution": "Some of these results are doubtful; see the notes after them.", "atoms_in_the_cell": {"B": 8, "N": 30, "O": 29, "Si": 31}, "density_g_per_cm3": 2.697, "youngs_modulus_gpa": 163.089, "mean_coordination": 3.821, "mean_bond_length_angstrom": 1.654, "formation_energy_ev_per_atom": -1.84, "static_dielectric_constant": 6.038, "refractive_index": 1.78, "tauc_gap_ev": 5.167, "bulk_modulus_gpa": 117.988, "shear_modulus_gpa": 64.227, "electronic_dielectric_constant": 3.103, "hse06_gap_between_levels_at_gamma_ev": 4.76, "failures": [], "structure_from_the_learned_potential": {"cubic_cell_side_angstrom": 10.439, "positions_angstrom": {"B": [[9.092, 5.951, 5.65], [4.695, 0.922, 7.661], [1.034, 8.134, 3.063], [3.904, 9.703, 6.232], [7.766, 6.853, 7.689], [0.627, 8.553, 10.103], [2.729, 9.866, 2.448], [4.87, 3.111, 3.596]], "N": [[10.254, 1.849, 5.29], [6.958, 6.514, 8.678], [3.606, 8.611, 5.364], [1.321, 4.474, 3.947], [8.878, 1.816, 9.863], [0.335, 7.128, 10.433], [9.994, 5.287, 2.16], [4.424, 0.489, 9.047], [1.605, 3.03, 1.717], [5.241, 2.78, 4.98], [10.403, 9.699, 0.379], [0.907, 8.596, 6.636], [7.33, 5.901, 3.109], [10.12, 6.703, 4.993], [1.402, 9.471, 2.879], [2.435, 5.468, 8.917], [0.356, 4.075, 9.895], [7.588, 1.645, 5.813], [5.114, 5.214, 9.607], [6.781, 3.929, 7.278], [2.122, 6.233, 6.108], [9.487, 3.073, 7.553], [2.455, 0.579, 1.594], [3.903, 9.164, 2.785], [1.984, 7.187, 3.585], [2.27, 5.384, 0.946], [4.935, 0.272, 6.395], [8.627, 6.985, 6.688], [8.702, 4.614, 5.193], [3.277, 3.088, 10.03]], "O": [[4.069, 4.51, 6.979], [8.336, 7.288, 1.032], [9.106, 9.572, 5.64], [4.281, 2.254, 2.697], [6.975, 10.412, 9.653], [10.147, 1.29, 1.956], [6.672, 8.629, 2.7], [6.043, 2.462, 10.024], [4.74, 2.302, 7.731], [5.183, 8.373, 9.513], [5.337, 10.28, 1.08], [5.846, 0.342, 3.86], [10.199, 7.881, 2.636], [10.035, 10.276, 8.272], [2.968, 9.575, 7.297], [4.757, 6.819, 3.563], [3.703, 7.204, 7.596], [1.43, 1.048, 7.362], [8.504, 3.196, 2.942], [8.519, 0.525, 3.629], [2.19, 1.904, 4.049], [0.987, 1.5, 9.848], [8.033, 4.315, 9.6], [7.422, 1.35, 1.514], [5.104, 4.342, 3.073], [5.87, 6.873, 0.97], [5.834, 5.369, 5.389], [1.525, 8.901, 9.143], [1.487, 3.349, 6.308]], "Si": [[7.062, 7.217, 2.004], [1.274, 6.043, 4.692], [5.502, 9.77, 2.619], [5.676, 6.872, 9.808], [3.085, 5.707, 7.375], [1.182, 5.667, 10.023], [6.668, 4.731, 8.8], [5.388, 4.023, 6.212], [3.475, 4.807, 10.13], [0.743, 0.061, 1.683], [1.561, 2.881, 0.01], [2.559, 7.921, 6.577], [5.427, 9.902, 9.945], [2.694, 1.983, 2.494], [9.83, 6.868, 1.44], [0.422, 2.23, 6.876], [3.578, 7.881, 3.854], [7.299, 1.42, 10.345], [4.538, 2.165, 9.398], [1.177, 2.937, 4.751], [8.175, 3.266, 6.389], [8.662, 1.643, 2.493], [9.335, 3.379, 9.254], [1.233, 4.615, 2.204], [10.061, 0.565, 9.708], [8.695, 4.769, 3.354], [5.774, 5.612, 3.818], [5.926, 1.2, 5.252], [1.224, 9.87, 7.766], [8.946, 0.717, 5.164], [9.864, 8.154, 5.986]]}}, "structure_relaxed_by_dft": {"cubic_cell_side_angstrom": 10.428, "positions_angstrom": {"B": [[9.069, 5.945, 5.637], [4.688, 0.912, 7.645], [1.026, 8.124, 3.062], [3.906, 9.684, 6.22], [7.747, 6.865, 7.69], [0.618, 8.55, 10.097], [2.722, 9.854, 2.452], [4.876, 3.095, 3.595]], "N": [[10.251, 1.854, 5.283], [6.949, 6.517, 8.685], [3.598, 8.599, 5.352], [1.317, 4.465, 3.939], [8.865, 1.81, 9.847], [0.328, 7.122, 10.413], [9.983, 5.28, 2.155], [4.41, 0.497, 9.035], [1.616, 3.03, 1.705], [5.245, 2.768, 4.977], [10.381, 9.692, 0.388], [0.907, 8.576, 6.638], [7.321, 5.896, 3.103], [10.104, 6.694, 4.988], [1.391, 9.466, 2.899], [2.426, 5.45, 8.897], [0.356, 4.069, 9.89], [7.586, 1.639, 5.814], [5.113, 5.214, 9.615], [6.782, 3.928, 7.282], [2.129, 6.229, 6.087], [9.488, 3.078, 7.55], [2.443, 0.575, 1.592], [3.897, 9.144, 2.773], [1.98, 7.172, 3.572], [2.272, 5.381, 0.939], [4.943, 0.255, 6.389], [8.61, 6.978, 6.684], [8.689, 4.608, 5.185], [3.276, 3.087, 10.01]], "O": [[4.071, 4.506, 6.985], [8.314, 7.283, 1.016], [9.1, 9.559, 5.637], [4.292, 2.236, 2.688], [6.953, 10.396, 9.641], [10.136, 1.308, 1.954], [6.672, 8.631, 2.695], [6.045, 2.48, 9.991], [4.742, 2.302, 7.7], [5.16, 8.367, 9.509], [5.317, 10.291, 1.082], [5.844, 0.343, 3.855], [10.181, 7.867, 2.624], [10.022, 10.256, 8.26], [2.963, 9.562, 7.29], [4.757, 6.81, 3.563], [3.702, 7.189, 7.591], [1.431, 1.048, 7.361], [8.483, 3.19, 2.947], [8.521, 0.519, 3.625], [2.203, 1.905, 4.038], [0.987, 1.496, 9.832], [8.037, 4.326, 9.603], [7.406, 1.348, 1.509], [5.095, 4.332, 3.075], [5.844, 6.879, 0.98], [5.83, 5.353, 5.389], [1.527, 8.902, 9.146], [1.503, 3.347, 6.3]], "Si": [[7.049, 7.212, 2.003], [1.267, 6.037, 4.681], [5.493, 9.763, 2.615], [5.667, 6.869, 9.804], [3.074, 5.695, 7.36], [1.181, 5.663, 10.006], [6.664, 4.723, 8.806], [5.387, 4.004, 6.221], [3.475, 4.806, 10.116], [0.728, 0.062, 1.697], [1.564, 2.873, 10.427], [2.561, 7.913, 6.572], [5.4, 9.896, 9.938], [2.702, 1.981, 2.479], [9.808, 6.855, 1.427], [0.429, 2.235, 6.871], [3.571, 7.866, 3.845], [7.288, 1.42, 10.327], [4.535, 2.172, 9.37], [1.187, 2.932, 4.742], [8.174, 3.264, 6.385], [8.645, 1.641, 2.49], [9.328, 3.377, 9.251], [1.234, 4.61, 2.197], [10.048, 0.561, 9.697], [8.686, 4.765, 3.347], [5.772, 5.603, 3.82], [5.926, 1.19, 5.252], [1.23, 9.855, 7.762], [8.941, 0.715, 5.162], [9.851, 8.139, 5.986]]}}, "notes_on_the_results": {"known_limit": "Over the 6 cells of amorphous Si₇₉B₂₁ oxynitride with 51% N, 7 of the 49 B atoms have only two neighbours. The learned potential's fast quench often leaves such atoms, so boron's coordination here, and the properties that depend on it, needn't be a real glass's. "}, "run_times": ["melt and quench on the learned potential PET-MAD-S 1.6 (with VASP's single points, to correct its pressure), 6 runs (98 to 100 atoms): 3,528 to 7,263 s each on 4 vCPUs (AMD EPYC, Intel Xeon).", "r²SCAN+rVV10 relaxation in VASP, 6 runs (98 to 100 atoms): 289 to 716 s each on 16 vCPUs (AMD EPYC, Intel Xeon).", "r²SCAN response to a field in VASP, 3 runs (98 to 100 atoms): 770 to 1,076 s each on 16 vCPUs (AMD EPYC, Intel Xeon).", "r²SCAN+rVV10 force constants in VASP, 3 runs (98 to 100 atoms): 527 to 1,113 s each on 16 vCPUs (AMD EPYC).", "r²SCAN+rVV10 elastic constants in VASP, 6 runs (98 to 100 atoms): 699 to 1,027 s each on 16 vCPUs (AMD EPYC, Intel Xeon).", "HSE06 levels in VASP, 4 runs (98 to 100 atoms): 89 to 622 s each on 16 vCPUs (AMD EPYC, Intel Xeon).", "r²SCAN optical spectrum in VASP, 4 runs (98 to 100 atoms): 286 to 1,243 s each on 16 vCPUs (AMD EPYC, Intel Xeon).", "r²SCAN response to a field in VASP, with no result: 61 s on 16 vCPUs (Intel Xeon)."]}